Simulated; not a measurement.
{"formula": "C13H6CrO5", "space_group": "P-1", "property": "effective masses", "method": {"name": "r²SCAN+rVV10 without spin–orbit coupling or phonons, as the bare bands' conductivity masses, averaged over each edge's carriers at 300 K", "program": "The DFT code and BoltzTraP2 26.3.1"}, "notes": ["A carrier's mass is the harmonic mean over directions.", "The distance to the next band is the least at one k-point, among the states within 0.1 eV of the edge.", "A density-of-states mass gives the effective density of states at 300 K, and can lie under the conductivity mass where a band isn't parabolic.", "Values are capped at 50 mₑ. A heavier mass is only rough, and the interpolation's noise can make it far too light.", "Coordinates of k are in the reciprocal axes of the conventional cell."], "caution": "Some of these results are doubtful; see the notes after them.", "values": {"electron_mass_mₑ": 5.6, "electron_masses_by_direction_mₑ": {"at 10° from the normal to the ab plane": 2.5, "at 15° from a": 9.5, "at 8° from b": 32}, "electron_density_of_states_mass_mₑ": 5.2, "effective_density_of_conduction_states_at_300_K_per_cm3": 2.9e+20, "conduction_bottom_at": "zone-boundary point k = (0.5, 0, 0.5)", "distance_to_the_next_conduction_band_eV": 0.16, "hole_mass_mₑ": 47, "hole_masses_by_direction_mₑ": {"at 18° from the normal to the ab plane": 22, "at 16° from [110]": "over 50", "at 23° from [1−11]": "over 50"}, "hole_density_of_states_mass_mₑ": 23, "effective_density_of_valence_states_at_300_K_per_cm3": 2.8e+21, "valence_top_at": "zone-boundary point k = (0, 0, 0.5)", "distance_to_the_next_valence_band_eV": 0.0}, "structure": {"cell": {"a": 6.978, "b": 7.518, "c": 10.754, "alpha": 86.71, "beta": 71.78, "gamma": 86.73}, "sites": [["Cr", "2i", 0.0687, 0.3875, 0.2324], ["H", "2i", 0.0574, 0.8838, 0.9208], ["H", "2i", 0.0694, 0.7005, 0.4794], ["H", "2i", 0.337, 0.6862, 0.7928], ["H", "2i", 0.3476, 0.5961, 0.5708], ["H", "2i", 0.4594, 0.0634, 0.6309], ["H", "2i", 0.4537, 0.16, 0.8486], ["C", "2i", 0.0474, 0.3892, 0.7836], ["C", "2i", 0.0631, 0.8466, 0.824], ["C", "2i", 0.073, 0.7429, 0.573], ["C", "2i", 0.0913, 0.1487, 0.352], ["C", "2i", 0.0954, 0.0947, 0.227], ["C", "2i", 0.222, 0.7374, 0.7508], ["C", "2i", 0.227, 0.6851, 0.6249], ["C", "2i", 0.233, 0.419, 0.0632], ["C", "2i", 0.2631, 0.1002, 0.403], ["C", "2i", 0.2611, 0.483, 0.2878], ["C", "2i", 0.2671, 0.9812, 0.1492], ["C", "2i", 0.423, 0.9795, 0.3262], ["C", "2i", 0.4258, 0.9269, 0.2083], ["O", "2i", 0.1223, 0.2516, 0.7954], ["O", "2i", 0.2688, 0.1603, 0.5053], ["O", "2i", 0.2729, 0.9298, 0.0419], ["O", "2i", 0.3356, 0.4397, 0.9566], ["O", "2i", 0.383, 0.5372, 0.3264]], "relaxed_in": "r²SCAN+rVV10", "starting_structure": "a measured one from the Crystallography Open Database"}, "ground_state": {"method": "r²SCAN+rVV10", "program": "dft", "energy_above_hull_meV_per_atom": 391, "magnetic_order": "none"}, "notes_on_the_results": {"notes": ["Holes, whose edge lies at the zone-boundary point k = (0, 0, 0.5): 21.6 mₑ at 18° from the normal to the ab plane, 100 at 16° from [110] and 140 at 23° from [1−11], with a harmonic mean of 47.5. Their density-of-states mass, with all bands and valleys, is 23.3 mₑ. At the edge's own wavevector, the next band lies 0.06 eV lower. Among the states within 0.1 eV of the edge, that vertical distance falls to zero.", "HSE06 puts the valence top at zone-boundary point k = (0, 0.5, 0.5), so the holes' masses may differ from these.", "The remaining notes are on the crystal's structure and ground state.", "Its volume ends 7% smaller than in the measured structure from which it began. The calculation leaves out thermal and zero-point expansion.", "In our tests on crystals of molecules, so narrow a gap in r²SCAN+rVV10 was typically 25 to 40% narrower than HSE06's."], "on_the_method": {"known_error": "We have no test on crystals of molecules or on bands as narrow as its electrons' and holes', whose masses depend strongly on the functional, and whose real carriers often hop as small polarons."}}, "run_times": {"this_property": ["r²SCAN+rVV10 single point with band energies, 4 runs (50 atoms, 24 k-points): from 17 s (bands at 58 k-points) to 92 s (bands at 320 k-points) on 16 vCPUs, summing to 3.5 min.", "BoltzTraP2, band interpolation and Boltzmann transport (50 atoms, 8 bands, 324 irreducible k-points): 3 s on 4 vCPUs (AMD EPYC).", "Together these used 56 vCPU-minutes."]}}